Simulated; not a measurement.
{"formula": "CdIn4P4Se", "space_group": "R3m", "property": "second-order optical susceptibility", "method": {"name": "r²SCAN perturbation theory to third order, for the electrons at low frequency with the ions held, on the structure from r²SCAN+rVV10", "program": "The DFT code, with our own scripts for the figures over directions", "known_error": "In our tests on CdTe, ZnGeP₂, GaAs and ZnO, whose gaps in r²SCAN are under 1.5 eV, the largest entries were 1.2, 1.2, 1.35 and 3.2 times those measured with infrared light (ZnO's by Zu et al., arXiv:2304.14532), and a smaller entry was far rougher."}, "notes": ["The response has local fields but no excitons, and keeps r²SCAN's own gap, which is about 0.9 eV on its k-mesh, though a mesh can miss the band edges.", "d is half of χ⁽²⁾, in Voigt's notation with x along a and z along c. Symmetry, and Kleinman's at low frequency, gives the entries that aren't listed, and all change sign in the inverted crystal.", "A powder's d is Kurtz and Perry's root mean square over orientations, which ignores phase matching. The largest d is a size, without its sign."], "caution": "The crystal's structure or ground state is in some doubt; see the notes after the results.", "structure": {"cell": {"a": 4.178, "c": 51.618}, "sites": [["Cd", "3a", 0, 0, 0], ["In", "3a", 0, 0, 0.1957], ["In", "3a", 0, 0, 0.3977], ["In", "3a", 0, 0, 0.5945], ["In", "3a", 0, 0, 0.7967], ["P", "3a", 0, 0, 0.0484], ["P", "3a", 0, 0, 0.2455], ["P", "3a", 0, 0, 0.4475], ["P", "3a", 0, 0, 0.8464], ["Se", "3a", 0, 0, 0.645]], "relaxed_in": "r²SCAN+rVV10", "starting_structure": "a calculated one, made by putting other elements into a structure from the Materials Project or the Crystallography Open Database and relaxing it with the learned potential PET-OMat"}, "values": {"powder_d_pm_per_V": 66.2, "largest_d_with_pump_and_harmonic_polarised_alike_pm_per_V": 90.9, "light_polarised_for_that_d": "at θ = 70° from z and φ = −30° from x", "d_pm_per_V": {"d33": 88.8, "d22": -63.1, "d31": -46.4}, "refractive_indices_for_light_polarised": {"across c": 3.018, "along c": 3.017}, "miller_ratio_pm_per_V": 0.124}, "ground_state": {"method": "r²SCAN+rVV10", "program": "dft", "energy_above_hull_meV_per_atom": 11, "magnetic_order": "none"}, "notes_on_the_results": {"notes": ["Miller's ratio is the powder's d over the cube of the mean linear susceptibility. The run bounds its own numerical error at 0.30 pm/V in an entry of d.", "The remaining notes are on the crystal's structure and ground state.", "At its size, the gap in r²SCAN+rVV10 is typically 20 to 40% too narrow, by our tests, and can be under half the real one."]}, "run_times": {"this_property": ["r²SCAN DFPT Raman tensors and χ⁽²⁾ with their ground state (10 atoms, 49 k-points, 392-point k-mesh for the density and further k-points of its own for the field's response): 7.5 min on 16 vCPUs (AMD EPYC)."]}}